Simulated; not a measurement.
{"title": "The residual resistivity of TiN (rock salt) with vacancies on sites of Ti, 2.9 for each 100 of all its sites, which is 6% of its Ti sites", "composition, at.%": {"Ti": 48.5, "N": 51.5}, "the perfect crystal": "TiN (rock salt), Fm-3m (225)", "series": ["The residual resistivity of TiN (rock salt) with vacancies on sites of Ti", "The residual resistivity of TiN (rock salt) with defects, about 3 for each 100 of all the crystal's sites", "The residual resistivity of nitrides with vacancies on sites of the other element, about 3 for each 100 of all the crystal's sites"], "method": "The Kubo–Greenwood formula, summed by our own script on the levels and velocities of plane-wave PAW DFT in VASP 6.6.1, in r²SCAN, PBEsol and LDA, all on structures that PBEsol relaxed at 520 eV on 2×2×2 k-points. Each method has one self-consistent run on each cell, on 8 other inequivalent k-points, at 400 eV, with a Gaussian smearing of 0.1 eV and the PBE PAW datasets N and Ti_pv. The runs have no spin, and no moments were tried. A periodic cell conducts perfectly by itself, so each one's conductivity, as a mean over directions, was summed with an added scattering rate η of 0.1 to 0.5 eV (a Lorentzian's half width), and fitted to 1/(ρ + aη) + cη. The result is the cells' mean ρ, and the extrapolation is our own. The atoms are at rest, so it leaves out phonons, as well as grain boundaries, surfaces, spin–orbit coupling and localisation beyond the cell.", "structures found by": "Three supercells of different shapes each had 104 Ti and 104 N sites. In each, 6 random Ti atoms were taken out. Each cell was shaken and relaxed on the learned potential PET-MAD, and PBEsol then relaxed its atoms and its cell. The disorder is frozen in, and wasn't annealed. We didn't calculate whether the crystal would hold so much, or would hold it in this form, so a real film may instead have other defects, clusters or a second phase.", "our tests": "We compared about 680 of our results with about 3 defects for each 100 sites, in PBEsol, with the dilute limit by another method and program, which they needn't match exactly. In hosts with ample carriers, about 530 defects with no spin gave a median of 0.99 times that limit, with four fifths between 0.78 and 1.22 times, and all between 0.3 and 2.5. Another 70 weak scatterers, whose limit is under 5 µΩ·cm, gave 0.8 to 2.3 times, and 34 that were run with spin 0.2 to 1.9. In semimetals and other hosts with few carriers, 46 gave 0.1 to 3.3 times. That leaves out the cases that we call unresolved and ten whose guests lay in another place, and no larger amount was compared. The functionals share these errors, so their spread is no bound on them.", "lab check": "This method narrowly passed its lab check on crystals. r²SCAN (or PBEsol, for three with moments) was off by a factor of 1.32 on average, where our limit for passing is 1.35, against the measured residual resistivities of 21 crystals with 2 to 26% of vacancies or solutes. It gave 0.6 to 1.3 times the measured value, but 3.5 times for one nitride whose perfect crystal is unstable. It put in the right order all ten pairs that differ only in amount, and whose measured values differ by over 20%. None had interstitials or exchanged atoms, and none was of NiAl, TiN, Ru, Mo, Rh or Ir.", "results": {"r²SCAN": {"the residual resistivity, in µΩ·cm": 24.3, "the same from each cell alone, µΩ·cm": [22.6, 26.2, 24.2], "the same from η of 0.2 to 0.6 eV, µΩ·cm": 25.8, "the same for the perfect crystal, which should give zero, µΩ·cm": 0.2, "states at the Fermi level, per eV and atom": 0.36, "the perfect crystal's states there": 0.41}, "PBEsol": {"the residual resistivity, in µΩ·cm": 23.7, "the same from each cell alone, µΩ·cm": [22.1, 25.9, 23.2], "the same from η of 0.2 to 0.6 eV, µΩ·cm": 25.1, "the same for the perfect crystal, which should give zero, µΩ·cm": 0.2, "states at the Fermi level, per eV and atom": 0.37, "the perfect crystal's states there": 0.42}, "LDA": {"the residual resistivity, in µΩ·cm": 23.9, "the same from each cell alone, µΩ·cm": [22.2, 26.2, 23.4], "the same from η of 0.2 to 0.6 eV, µΩ·cm": 25.3, "the same for the perfect crystal, which should give zero, µΩ·cm": 0.2, "states at the Fermi level, per eV and atom": 0.37, "the perfect crystal's states there": 0.42}}, "the methods' range, as % of their mean": 3, "the resistivity over the number of defects for each 100 of all the sites, µΩ·cm": {"r²SCAN": 8.4, "PBEsol": 8.2, "LDA": 8.3}, "each element's rough share of the states at the Fermi level within the atoms' spheres, in r²SCAN, %": {"Ti": 89, "N": 11}, "the relaxed cells, in PBEsol": {"density, g/cm³": 5.31, "the perfect crystal's density, g/cm³": 5.51, "swelling over the perfect crystal with as many sites, % by volume (unsure by 0.5 points or more)": -0.9, "the largest principal strain of any cell against the perfect crystal, at equal volumes, % (unsure by up to 2 points)": 0.1, "rms move of the atoms from their sites, Å": 0.06, "shortest and typical distance from an atom of the first element to the nearest of the second, Å": {"Ti–Ti": [2.81, 2.91], "Ti–N": [1.95, 2.06], "N–N": [2.83, 2.92]}}, "the first cell": {"vectors, Å": [[6.3, -8.396, 6.291], [-10.501, -6.297, 0.001], [4.202, -6.299, -10.488]], "atoms, Å": [["N", -2.09, -16.8, -4.16], ["N", -2.11, -8.4, -8.39], ["N", 6.3, -14.69, -2.15], ["N", 8.42, -12.59, -2.11], ["N", 0.0, -16.86, -2.11], ["N", 2.07, -10.48, -6.28], ["N", 4.2, -8.4, -6.29], ["N", -4.18, -12.6, -6.24], ["N", 0.0, -14.71, -4.25], ["N", 2.09, -12.59, -4.19], ["N", 4.2, -10.49, -4.2], ["N", -4.2, -14.7, -4.2], ["N", 2.15, -14.7, -2.1], ["N", 4.19, -12.59, -2.1], ["N", 6.31, -10.49, -2.11], ["N", -2.13, -14.7, -2.11], ["N", -4.2, -8.4, -6.3], ["N", 4.14, -14.69, -0.01], ["N", 6.31, -12.54, -0.01], ["N", -2.1, -16.8, 0.0], ["N", -2.1, -10.47, -6.3], ["N", 0.0, -8.44, -6.29], ["N", 2.17, -6.3, -6.3], ["N", -6.31, -10.5, -6.29], ["N", -2.1, -12.6, -4.2], ["N", 0.0, -10.49, -4.19], ["N", 2.1, -8.39, -4.25], ["N", 4.2, -6.3, -4.21], ["N", -4.2, -10.5, -4.21], ["N", 0.0, -12.54, -2.1], ["N", 2.1, -10.55, -2.1], ["N", 4.23, -8.4, -2.1], ["N", -4.2, -12.6, -2.1], ["N", -0.01, -14.69, 0.05], ["N", 2.1, -12.59, -0.01], ["N", 4.21, -10.5, -0.01], ["N", -4.2, -14.67, 0.0], ["N", -4.2, -6.3, -4.21], ["N", 4.21, -12.61, 2.09], ["N", 6.3, -10.5, 2.09], ["N", -2.11, -14.68, 2.08], ["N", -2.1, -8.39, -4.2], ["N", 0.0, -6.3, -4.15], ["N", 2.1, -4.2, -4.2], ["N", -6.31, -8.39, -4.2], ["N", -2.09, -10.5, -2.1], ["N", -0.05, -8.38, -2.1], ["N", 2.1, -6.25, -2.1], ["N", -6.31, -10.51, -2.12], ["N", -2.11, -12.59, 0.0], ["N", 0.0, -10.5, -0.01], ["N", 2.1, -8.4, 0.05], ["N", 4.2, -6.3, 0.01], ["N", -4.21, -10.5, 0.02], ["N", 0.0, -12.6, 2.09], ["N", 2.11, -10.5, 2.08], ["N", 4.21, -8.39, 2.09], ["N", -4.21, -12.59, 2.06], ["N", -6.31, -6.29, -2.07], ["N", 2.12, -12.61, 4.19], ["N", 4.21, -10.51, 4.19], ["N", -4.2, -14.75, 4.2], ["N", -4.22, -8.4, -2.1], ["N", -2.09, -6.31, -2.11], ["N", 0.01, -4.23, -2.1], ["N", -8.4, -8.37, -2.09], ["N", -2.1, -8.4, 0.0], ["N", 0.02, -6.3, 0.02], ["N", 2.11, -4.2, 0.01], ["N", -6.31, -8.4, 0.01], ["N", -2.11, -10.5, 2.11], ["N", 0.01, -8.41, 2.1], ["N", 2.12, -6.31, 2.1], ["N", -6.3, -10.5, 2.06], ["N", -2.04, -12.6, 4.2], ["N", 0.01, -10.5, 4.2], ["N", 2.1, -8.4, 4.2], ["N", 4.11, -6.4, 4.2], ["N", 0.1, -16.7, -6.29], ["N", -6.31, -4.2, 0.01], ["N", 6.31, -16.79, -4.19], ["N", 8.41, -14.68, -4.19], ["N", 0.0, -18.89, -4.16], ["N", -4.21, -6.3, 0.01], ["N", -2.09, -4.21, 0.0], ["N", 0.01, -2.1, 0.0], ["N", -8.41, -6.29, -0.04], ["N", -4.21, -8.41, 2.09], ["N", -2.09, -6.3, 2.11], ["N", 0.01, -4.19, 2.11], ["N", -4.19, -14.75, -8.38], ["N", 2.1, -14.7, -6.28], ["N", 4.2, -12.59, -6.29], ["N", 6.24, -10.49, -6.29], ["N", -2.1, -14.64, -6.29], ["N", 2.09, -16.8, -4.2], ["N", 4.19, -14.69, -4.18], ["N", 6.32, -12.59, -4.19], ["N", -2.05, -12.59, -8.38], ["N", -0.01, -10.48, -8.39], ["N", 2.11, -8.39, -8.4], ["N", 4.15, -6.31, -8.4], ["N", -4.21, -10.43, -8.4], ["N", -0.01, -12.61, -6.29], ["Ti", 6.3, -12.54, -6.28], ["Ti", 2.05, -18.92, -4.18], ["Ti", 4.21, -16.79, -4.18], ["Ti", 6.31, -14.68, -4.27], ["Ti", 8.47, -12.56, -4.3], ["Ti", 0.04, -12.6, -8.4], ["Ti", 2.11, -10.49, -8.39], ["Ti", 4.26, -8.34, -8.39], ["Ti", -0.07, -14.69, -6.33], ["Ti", 2.11, -12.6, -6.28], ["Ti", 4.15, -10.48, -6.29], ["Ti", -0.03, -16.8, -4.25], ["Ti", 2.03, -14.7, -4.16], ["Ti", 4.19, -12.6, -4.19], ["Ti", 6.36, -10.49, -4.24], ["Ti", 0.04, -18.98, -2.07], ["Ti", 2.02, -16.71, -2.1], ["Ti", 4.29, -14.69, -2.05], ["Ti", 6.31, -12.63, -2.06], ["Ti", -2.16, -10.53, -8.39], ["Ti", 0.0, -8.34, -8.35], ["Ti", 2.02, -6.29, -8.35], ["Ti", -4.14, -14.7, -6.33], ["Ti", -2.16, -12.56, -6.34], ["Ti", 0.0, -10.54, -6.3], ["Ti", 2.04, -8.33, -6.34], ["Ti", 4.3, -6.32, -6.34], ["Ti", -2.05, -14.74, -4.21], ["Ti", -0.01, -12.64, -4.14], ["Ti", 2.09, -10.44, -4.14], ["Ti", 4.14, -8.39, -4.17], ["Ti", -2.03, -16.76, -2.07], ["Ti", 2.05, -12.68, -2.1], ["Ti", 4.15, -10.46, -2.1], ["Ti", -0.01, -16.75, -0.05], ["Ti", 2.01, -14.69, -0.05], ["Ti", 4.25, -12.65, -0.01], ["Ti", 6.3, -10.43, -0.02], ["Ti", -4.2, -10.54, -6.35], ["Ti", -2.05, -8.35, -6.31], ["Ti", 2.06, -4.27, -6.3], ["Ti", -4.18, -12.62, -4.14], ["Ti", -2.1, -10.48, -4.2], ["Ti", 0.04, -8.35, -4.2], ["Ti", 2.06, -6.34, -4.2], ["Ti", -4.19, -14.7, -2.12], ["Ti", -2.04, -12.65, -2.1], ["Ti", 0.05, -10.4, -2.1], ["Ti", 4.13, -6.34, -2.11], ["Ti", -2.05, -14.68, -0.03], ["Ti", -0.01, -12.63, -0.06], ["Ti", 2.1, -10.45, -0.06], ["Ti", 4.15, -8.39, -0.04], ["Ti", -2.11, -16.79, 2.07], ["Ti", -0.01, -14.69, 2.15], ["Ti", 2.1, -12.61, 2.08], ["Ti", 4.21, -10.5, 2.08], ["Ti", -6.29, -10.51, -4.2], ["Ti", -4.21, -8.38, -4.22], ["Ti", -2.05, -6.31, -4.25], ["Ti", 0.01, -4.26, -4.25], ["Ti", -4.21, -10.49, -2.1], ["Ti", -2.15, -8.39, -2.1], ["Ti", 0.06, -6.35, -2.06], ["Ti", 2.1, -4.16, -2.11], ["Ti", -4.21, -12.61, -0.06], ["Ti", -2.11, -10.5, -0.01], ["Ti", 0.06, -8.4, -0.04], ["Ti", 2.12, -6.35, -0.04], ["Ti", -4.21, -14.63, 2.14], ["Ti", -2.15, -12.58, 2.14], ["Ti", 0.02, -10.5, 2.1], ["Ti", 2.11, -8.39, 2.17], ["Ti", 4.24, -6.26, 2.23], ["Ti", -2.16, -14.65, 4.16], ["Ti", 0.04, -12.6, 4.21], ["Ti", 2.11, -10.52, 4.19], ["Ti", 4.27, -8.4, 4.2], ["Ti", -6.31, -8.39, -2.09], ["Ti", -4.2, -6.3, -2.08], ["Ti", -2.09, -4.21, -2.1], ["Ti", 0.01, -2.14, -2.1], ["Ti", -6.31, -10.5, -0.03], ["Ti", -4.21, -8.4, 0.02], ["Ti", -2.09, -6.31, 0.01], ["Ti", 0.03, -4.2, 0.02], ["Ti", -4.26, -10.55, 2.22], ["Ti", -2.09, -8.41, 2.11], ["Ti", -0.01, -6.31, 2.1], ["Ti", 2.16, -4.25, 2.16], ["Ti", -2.12, -10.55, 4.21], ["Ti", -0.01, -8.4, 4.21], ["Ti", -8.4, -8.34, 0.07], ["Ti", -6.37, -6.29, 0.04], ["Ti", -4.19, -4.21, 0.02], ["Ti", -2.09, -2.1, 0.01], ["Ti", -4.16, -14.66, 6.29], ["Ti", -6.34, -8.4, 2.14]]}, "run_times": ["relaxations with the learned potential PET-MAD, and not DFT, 4 runs (202 to 208 atoms): 31 to 81 s each on 4 vCPUs (AMD EPYC).", "PBEsol relaxation, in VASP, 4 runs (202 to 208 atoms): 1,105 to 2,715 s each on 32 vCPUs (AMD EPYC, Intel Xeon).", "r²SCAN single point with optical matrix elements, in VASP, 6 runs (202 to 208 atoms): 2,061 to 3,340 s each on 32 vCPUs (AMD EPYC, Intel Xeon).", "PBEsol single point with optical matrix elements, in VASP, 6 runs (202 to 208 atoms): 1,617 to 2,740 s each on 32 vCPUs (AMD EPYC).", "LDA single point with optical matrix elements, in VASP, 6 runs (202 to 208 atoms): 1,095 to 2,372 s each on 32 vCPUs (AMD EPYC, Intel Xeon)."]}